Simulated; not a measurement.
{"formula": "Sr3CaRu2O9", "space_group": "P2_1/c", "property": "altermagnetism and spin splitting", "method": {"name": "r²SCAN", "program": "dft", "known_error": "Its classing of a given order agreed with a second analysis for all 137 antiferromagnets in our tests, so it is as sure as the calculated order and structure."}, "notes": ["The remaining notes are on the crystal's structure and ground state.", "r²SCAN can choose the wrong magnetic order, or give one to a crystal that really has none."], "caution": "The crystal's structure or ground state is in some doubt; see the notes after the results.", "structure": {"cell": {"a": 14.018, "b": 5.702, "c": 9.85, "beta": 89.99}, "sites": [["Sr", "4e", 0.0834, 0.0298, 0.6669], ["Sr", "4e", 0.2517, 0.5323, 0.4943], ["Sr", "4e", 0.4124, 0.0297, 0.3326], ["Ca", "2a", 0, 0, 0], ["Ca", "2b", 0.5, 0, 0], ["Ru", "4e", 0.169, 0.5017, 0.8299], ["Ru", "4e", 0.3303, 0.0029, 0.6632], ["O", "4e", 0.0714, 0.1969, 0.3972], ["O", "4e", 0.094, 0.7332, 0.3744], ["O", "4e", 0.115, 0.0132, 0.1554], ["O", "4e", 0.2281, 0.5112, 0.0188], ["O", "4e", 0.25, 0.218, 0.7816], ["O", "4e", 0.2719, 0.719, 0.7591], ["O", "4e", 0.3833, 0.2331, 0.0765], ["O", "4e", 0.4053, 0.6992, 0.0547], ["O", "4e", 0.4276, 0.011, 0.797]], "relaxed_in": "r²SCAN", "starting_structure": "a measured one from the Crystallography Open Database"}, "values": {"is_altermagnet": false, "largest_spin_moment_within_a_sphere_μB": 1.44, "best_other_order_less_best_altermagnet_meV_per_magnetic_atom": -12}, "measured": ["Measured: ordered moment 1.77 μB (for Ru, 1.5 K, neutron powder diffraction)."], "ground_state": {"method": "r²SCAN", "program": "dft", "energy_above_hull_meV_per_atom": 0, "magnetic_order": "antiferromagnetic"}, "notes_on_the_results": {"notes": ["In the calculated order, spins are opposed in all of the Ru1–Ru2 pairs at 3.99 Å and in none of the Ru2–Ru2 pairs at 5.67 Å. An element's sites are numbered as they come in the structure. The real crystal's pattern can be another.", "It isn't an altermagnet, since an inversion takes one spin's atoms to the other's, which makes the two spins' bands the same at every k-point. Of the orders that were searched, the best altermagnet lies 12 meV per Ru higher. That compares the best order of each sort on the structure and k-points of the search's rougher runs, and so leaves out what each gains by relaxing.", "The remaining notes are on the crystal's structure and ground state.", "Without a U, the gap in r²SCAN of a compound with moments on an open d shell can be several times too narrow.", "The ground state leaves out spin–orbit coupling, which is strong on Ru, and can change or remove the moments, and with them the order and any gap."]}}